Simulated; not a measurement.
{"formula": "YAu2Ga", "space_group": "P6_3/mmc", "property": "relaxed structure and formation energy", "method": {"name": "r²SCAN", "program": "our DFT code", "known_error": "On alloys and other crystals with few anions or none in our tests, it missed measured formation enthalpies by 0.05 eV per atom and volumes by 1.5% on average. Its competing phases and elements may have used any of our builds. Put on one zero, their energies agreed within 0.13 meV per atom in nine of ten, but about one magnetic run in fifty ended in another state."}, "notes": ["A learned potential took the relaxation's first steps, and DFT finished it. No distortion of lower symmetry was looked for, except any that an order of spins or orbitals brings, so the crystal may be unstable against one.", "The values with spin–orbit coupling rest on a further run, with no atom moved. All the others leave it out. In our tests on six compounds, our DFT code and VASP differed by 0.01 eV per atom on average in the coupling's effect on the formation energy.", "The hull is built from a list of measured and predicted phases of these elements, in the same method. Most of those were relaxed by a learned potential and then loosely by DFT, which in a few left the potential's cell as it was.", "In our tests the cohesive energies of 22 transition metals missed by 0.4 eV per atom on average, and a compound carries its elements' errors in proportion.", "The states at the Fermi level are averaged over about 0.1 eV.", "The formation energy is relative to hcp Y (ferromagnetic in r²SCAN, unlike the real metal; the moments lower that metal by about 40 meV per Y atom), fcc Au and α-Ga."], "structure": {"cell": {"a": 4.533, "c": 9.064}, "sites": [["Y", "2c", "1/3", "2/3", 0.25], ["Au", "4f", "1/3", "2/3", 0.5875], ["Ga", "2a", 0, 0, 0]], "relaxed_in": "r²SCAN", "before_relaxation": {"source": "a calculated one from the Alexandria database", "space_group": "P6_3/mmc", "cell": {"a": 4.586, "c": 9.106}, "sites": [["Y", "2c", "1/3", "2/3", 0.25], ["Au", "4f", "1/3", "2/3", 0.5881], ["Ga", "2a", 0, 0, 0]]}}, "values": {"formation_energy_eV_per_atom": -0.745, "energy_above_hull_meV_per_atom": 17, "cohesive_energy_eV_per_atom": 4.2, "band_gap_eV": 0.0, "states_at_fermi_level_per_eV_per_atom": 0.47, "unenhanced_sommerfeld_coefficient_mJ_per_K2_per_mol_of_atoms": 1.11, "density_g_per_cm3": 11.38, "volume_Å3_per_atom": 20.16, "magnetic_order": "none", "formation_energy_with_spin_orbit_eV_per_atom": -0.769, "band_gap_with_spin_orbit_eV": 0.0, "states_at_fermi_level_with_spin_orbit_per_eV_per_atom": 0.47, "dimensions_of_bonding": 3, "is_polar": false, "nearest_neighbours_Å": {"Au–Ga": 2.73, "Y–Au": 3.0}, "neighbours": {"Y": "8 Au (6 at 3.00 and 2 at 3.06 Å) and 6 Ga at 3.46 Å", "Au": "3 Ga at 2.73 Å, 4 Au (1 at 2.95 and 3 at 3.06 Å) and 4 Y (3 at 3.00 and 1 at 3.06 Å)", "Ga": "6 Au at 2.73 Å and 6 Y at 3.46 Å"}, "lowest_mixture_of_other_formulas": [{"formula": "YAu2Ga2", "space_group": "P4/nmm", "share_of_atoms": 0.625, "formation_energy_eV_per_atom": -0.667, "structure_is_from": "OQMD"}, {"formula": "YAu2", "space_group": "I4/mmm", "share_of_atoms": 0.375, "formation_energy_eV_per_atom": -0.919, "structure_is_from": "the Materials Project"}], "energy_above_that_mixture_meV_per_atom": 17}, "notes_on_the_results": {"notes": ["Learned potentials relaxed some other structures of this formula and put them higher, and DFT didn't calculate them. The nearest is in space group Fm-3m, and is estimated to lie about 75 meV per atom higher.", "The relaxed crystal is itself among the listed phases, one from Alexandria.", "No lower state came from starting with parallel or opposed spins."]}, "run_times": {"relaxation_and_ground_state": ["The learned potential PET-MAD, first guess at the structure, which DFT may not use (8 atoms): 11 s on 4 vCPUs (Intel Xeon).", "Our DFT code, r²SCAN single point, 7 runs (8 atoms): from 7 s (256 k-points, light settings) to 13 s (256 k-points, spin-polarised, light settings) on 4 vCPUs (AMD EPYC), summing to 74 s.", "Our DFT code, r²SCAN single point, 3 runs (16 atoms, 128 k-points, spin-polarised, light settings): 10 to 21 s each on 16 vCPUs (AMD EPYC), summing to 48 s.", "Our DFT code, r²SCAN relaxation (8 atoms, 324 k-points, 5 steps): 17 s on 4 vCPUs (AMD EPYC).", "Our DFT code, r²SCAN single point with band energies (8 atoms, 405 k-points, bands at 147 k-points): 18 s on 4 vCPUs (AMD EPYC).", "Our DFT code, r²SCAN single point with density of states (8 atoms, 196 k-points, 1,568-point k-mesh for the density of states): 17 s on 4 vCPUs (AMD EPYC).", "Our DFT code, r²SCAN+SOC single point with density of states (8 atoms, 196 k-points, 1,568-point k-mesh for the density of states): 18 s on 16 vCPUs (AMD EPYC).", "Together these used 27 vCPU-minutes."]}}